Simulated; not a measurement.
{"formula": "Bi3O4Cl", "space_group": "C2/c", "property": "relaxed structure and ground state", "method": {"name": "r²SCANh", "program": "dft", "in_general": "The crystal is relaxed with density functional theory in a plane-wave PAW code, using r²SCANh, a hybrid of r²SCAN with a tenth of exact exchange, with spin. DFT starts from a learned potential's guess (PET-MAD or PET-OMat) where that lies near the starting structure, and from the starting structure too where the guess goes far. A few collinear magnetic orders are tried wherever a moment survives, and the relaxation keeps the starting symmetry unless such an order lowers it. All this is at 0 K, for perfectly ordered crystals, without zero-point energy, spin–orbit coupling, a Hubbard U or long-range dispersion forces. Here r²SCAN relaxes each crystal first and searches its magnetic orders. r²SCANh then relaxes it again on a coarser k-mesh, and its energy is corrected to the usual mesh by the change that r²SCAN shows between the two. That leaves an error of about 2 meV per atom in an insulator, and up to 20 in a metal. Where both functionals give a crystal no moments and a gap of over 0.15 eV, and r²SCAN shows that the coarser mesh displaces its structure, that is corrected in the same way.", "caveats": ["Spin–orbit coupling, which is left out, may narrow this gap. In our tests on 266 insulators with bismuth, pooled over methods from PBE and r²SCAN to hybrids and G₀W₀, it took 0.45 eV off the gap in the median, and up to 1.7."]}, "structure": {"cell": {"a": 19.423, "b": 5.675, "c": 5.72, "beta": 105.24}, "sites": [["Bi", "4e", 0, 0.7015, 0.25], ["Bi", "8f", 0.1455, 0.2042, 0.4355], ["O", "8f", 0.0643, 0.4296, 0.479], ["O", "8f", 0.0935, 0.0392, 0.1095], ["Cl", "4c", 0.25, 0.25, 0]], "relaxed_in": "r²SCANh", "starting_structure": "a measured one from the Crystallography Open Database", "before_relaxation": {"space_group": "C2/c", "cell": {"a": 19.281, "b": 5.648, "c": 5.695, "beta": 105.65}, "sites": [["Bi", "4e", 0, 0.7075, 0.25], ["Bi", "8f", 0.1466, 0.2078, 0.4332], ["O", "8f", 0.0651, 0.4337, 0.4794], ["O", "8f", 0.0931, 0.0381, 0.1074], ["Cl", "4c", 0.25, 0.25, 0]]}}, "values": {"volume_Å3_per_atom": 19.01, "density_g_per_cm3": 7.93, "formation_energy_eV_per_atom": -1.32, "band_gap_eV": 3.73, "least_direct_gap_eV": 3.75, "magnetic_order": "none"}, "measured": ["Measured at an unlisted temperature: a = 19.281 Å, b = 5.648 Å, c = 5.695 Å and β = 105.65° (Zeitschrift für Kristallographie - New Crystal Structures 213, 695, 1998; COD 8101670). The relaxed volume is 1.9% larger. In the measured cell, the relaxed fractional coordinates put every atom within 0.04 Å of its measured place."], "notes_on_the_results": {"notes": ["Relaxed Bi₃O₄Cl: space group C2/c, 16 atoms in the primitive cell, 19.01 Å³ per atom, 7.93 g/cm³", "Neighbours: Bi1 has 8 O (4 at 2.19 to 2.35 and 4 at 2.78 to 2.90 Å). Bi2 has 3 O (1 at 2.09, 1 at 2.10 and 1 at 2.11 Å), 4 Cl at 3.24 to 3.67 Å and 3 Bi (2 at 3.68 and 1 at 3.77 Å) [1 more O at 3.39 Å]. O1 has 3 Bi (1 at 2.10, 1 at 2.19 and 1 at 2.35 Å). O2 has 4 Bi (2 at 2.09 to 2.11 and 2 at 2.78 to 2.90 Å, the nearest two 122° apart). Cl has 8 Bi at 3.24 to 3.67 Å. The shortest Bi–Bi distance is 3.66 Å.", "Formation energy: −1.320 eV per atom, from rhombohedral Bi (space group R-3m), O₂ molecules and Cl₂ molecules.", "Magnetism: no moments.", "r²SCAN had relaxed the crystal to 19.09 Å³ per atom.", "Band gap (r²SCANh): 3.73 eV, indirect, from the zone-boundary point k = (0.5, 0.5, 0) to the zone-boundary point k = (1, 0, 0). The least direct gap is 3.75 eV, at the zone-boundary point k = (1, 0, 0). Spin–orbit coupling, which is left out, may narrow this gap. In our tests on 266 insulators with bismuth, pooled over methods from PBE and r²SCAN to hybrids and G₀W₀, it took 0.45 eV off the gap in the median, and up to 1.7. On this structure r²SCAN's gap is 3.08 eV, and its least direct gap is 3.14 eV. Here k is in the reciprocal axes of the conventional cell."]}, "run_times": {"this_calculation": ["r²SCAN single point, 2 runs (16 atoms): 4 s (9 k-points) and 10 s (36 k-points, spin-polarised) on 4 vCPUs (AMD EPYC).", "r²SCAN single point (16 atoms, 128 k-points): 9 s on 16 vCPUs (AMD EPYC).", "r²SCAN relaxation, 2 runs (16 atoms): 17 s (128 k-points, 2 steps) and 24 s (36 k-points, 8 steps) on 4 vCPUs (Intel Xeon 6975P-C).", "r²SCANh relaxation (16 atoms, 9 k-points, 6 steps): 44 s on 16 vCPUs (AMD EPYC).", "r²SCAN single point with band energies (16 atoms, 36 k-points, bands at 85 k-points): 12 s on 16 vCPUs (AMD EPYC).", "r²SCAN single point with band energies, 2 runs (16 atoms, 36 k-points): 8 s (bands at 21 k-points) and 8 s (bands at 15 k-points) on 4 vCPUs (AMD EPYC).", "r²SCANh single point with band energies (16 atoms, 20 k-points, bands at 4 k-points): 24 s on 16 vCPUs (AMD EPYC).", "Together these used 28 vCPU-minutes."]}}